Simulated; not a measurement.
{"property": "how strain changes a point defect's energies", "host": "θ-phase CuAl2", "formula": "CuAl2", "defect": "Mn on a site of Al", "symbol": "Mn_Al", "method": "Plane-wave PAW DFT, in a supercell of 96 sites with 6×6×6 k-points, Methfessel–Paxton smearing of 0.2 eV and the defect's own symmetry, at 0 K and without vibrations, dispersion or spin–orbit coupling. It started on that site and was rattled and relaxed, and no other site was searched. PBEsol relaxed the atoms to 0.005 eV/Å without strain, and to 0.01 at each strain of the series. r²SCAN and RPBE each moved the atoms again, without strain. Each method has its own lattice and elastic constants, and its cutoff's middle is 390 eV in PBEsol, 570 eV in r²SCAN and 390 eV in RPBE. Each relaxed cell was searched for lower electronic states of that symmetry. A strained one starts from the unstrained structure and magnetic order, so another form may come lower under strain. Dipoles come from the stress less the perfect supercell's, averaged over the defect's own symmetry.", "known_error": "On about 4×4×4 k-points the main method (PBEsol, or RPBE in Fe, Co and Ni) missed 63 measured volumes of solutes and vacancies in elemental metals by just over 25% of their mean size on average, with every clear sign right, which narrowly fails a mark that was set beforehand. It was worst in iron and for both vacancies that were checked, whose contractions came out about twice the measured ones. No compound was checked. The series' departures from straight lines depend on the k-mesh, and are unsure.", "definitions": "Strain and stress are positive in tension. The conventional cell's a lies along x and its b in the plane of x and y, and tensors are listed as xx, yy, zz, yz, xz and xy. The elastic dipole is minus the formation energy's slope in the strain, with the atoms' chemical potentials fixed. The relaxation volume is that energy's slope in the pressure, where 1 Å³ is 6.24 meV/GPa. It's the crystal's change of volume at a fixed number of sites. An atom's listed neighbours are only its nearest, and may leave out bonds that are over about a tenth longer. Under biaxial strain the crystal is a film on the named plane with a free face, and under uniaxial stress a bar along the named direction with free sides, both by linear elasticity.", "notes": ["In this host the slopes under biaxial strain or uniaxial stress may depend on the k-mesh. In three of eight repeats on a finer k-mesh in non-cubic metals, a single defect's slope under biaxial strain or uniaxial stress moved by 12 to 17%, while its volume held."], "host_crystal": {"space_group": "I4/mcm", "a_b_c_Å": {"PBEsol": [5.999, 5.999, 4.818], "r²SCAN": [6.0, 6.0, 4.801], "RPBE": [6.107, 6.107, 4.913]}, "volume_per_atom_Å3": {"PBEsol": 14.45, "r²SCAN": 14.4, "RPBE": 15.27}, "bulk_modulus_GPa": {"PBEsol": 109, "r²SCAN": 114, "RPBE": 94}, "elastic_constants_in_PBEsol_GPa": {"C11": 186, "C12": 78, "C13": 65, "C33": 194, "C44": 33, "C66": 54}}, "structure_in_PBEsol": {"point_group_within_0.04_Å": "mm2", "in_words": "One Mn has 1 Al at 2.60 Å, 4 Cu at 2.62 Å and 2 Al at 2.79 Å, and lies on a site of Al, which in the perfect crystal has 5 neighbours at a mean 2.59 Å. The largest moments, in μB, are 3.21 on Mn.", "nearest_atoms_Å": ["Mn 0.00 0.00 0.00", "Al -1.84 -1.84 0.00", "Cu -0.93 2.13 1.20", "Cu -0.93 2.13 -1.20", "Cu 2.13 -0.93 -1.20", "Cu 2.13 -0.93 1.20", "Al 1.09 1.09 2.32", "Al 1.09 1.09 -2.32"]}, "change_in_the_cell's_moment_μB": {"PBEsol": 3.4, "r²SCAN": 3.8, "RPBE": 3.6}, "guest's_moment_μB": {"PBEsol": 3.2, "r²SCAN": 3.8, "RPBE": 3.5}, "Bader_charges_and_volumes_in_PBEsol": "Mn +0.02 e and 15.2 Å³; the perfect host's Al +0.90 e and 11.9 Å³; the perfect host's Cu -1.81 e and 19.5 Å³", "elastic_dipole_eV": {"PBEsol": [-1.8, -1.8, -4.3, 0.0, 0.0, -1.1], "r²SCAN": [-0.2, -0.2, -2.0, 0.0, 0.0, -1.1], "RPBE": [-0.7, -0.7, -2.7, 0.0, 0.0, -1.0]}, "relaxation_volume_Å3": {"PBEsol": -4.0, "r²SCAN": -1.2, "RPBE": -2.4}, "slopes_of_the_formation_energy": {"meV_per_%_of_biaxial_strain": {"(0 0 1)": {"PBEsol": 8, "r²SCAN": -9, "RPBE": -3}}, "meV_per_%_of_strain_under_uniaxial_stress": {"[1 0 0]": {"PBEsol": 3, "r²SCAN": -3, "RPBE": -1}}}, "agreement_of_the_methods": "Each of the defect's volumes and slopes has 3 methods. Of the 2 that aren't close to zero, they differ on the sign of 1 (the biaxial slope for the defect on (0 0 1)), and their range is a median 129% of the largest size.", "series_in_PBEsol": {"hydrostatic_pressure": {"volume_change_%": [-1.5, 0.0, 1.5], "pressure_GPa": [1.69, 0.0, -1.58], "defect": {"change_in_formation_energy_meV": [-42, 0, 39], "mean_distance_from_Mn_to_its_3_nearest_Al_Å": [2.713, 2.727, 2.742]}}, "biaxial_strain_on_(0 0 1)": {"strain_%": [-2.0, -1.0, 0.0, 1.0, 2.0], "stress_GPa": [-4.53, -2.26, 0.0, 2.13, 4.16], "volume_change_per_unit_strain": 1.33, "defect": {"change_in_formation_energy_meV": [-28, -11, 0, 2, -10], "mean_distance_from_Mn_to_its_3_nearest_Al_Å": [2.719, 2.723, 2.727, 2.731, 2.735]}}, "uniaxial_stress_along_[1 0 0]": {"strain_%": [-1.0, 0.0, 1.0], "stress_GPa": [-1.43, 0.0, 1.45], "volume_change_per_unit_strain": 0.44, "defect": {"change_in_formation_energy_meV": [-5, 0, 0], "mean_distance_from_Mn_to_its_3_nearest_Al_Å": [2.726, 2.727, 2.728]}}}, "run_times": ["PBEsol relaxation, in the DFT code (96 atoms): 27 s on 32 vCPUs (AMD EPYC).", "PBEsol relaxation and search for lower states of the perfect supercell, in the DFT code (96 atoms): 37 s on 32 vCPUs (AMD EPYC).", "PBEsol relaxation and search for lower states, in the DFT code (96 atoms): 200 s on 32 vCPUs (AMD EPYC).", "PBEsol relaxations and searches for lower states under strain of the perfect supercell, in the DFT code, 3 runs (96 atoms): 70 to 139 s each on 32 vCPUs (AMD EPYC).", "PBEsol relaxations and searches for lower states under strain, in the DFT code, 3 runs (96 atoms): 315 to 690 s each on 32 vCPUs (AMD EPYC).", "r²SCAN relaxation and search for lower states of the perfect supercell, in the DFT code (96 atoms): 87 s on 32 vCPUs (AMD EPYC).", "r²SCAN relaxation and search for lower states, in the DFT code (96 atoms): 389 s on 32 vCPUs (AMD EPYC).", "RPBE relaxation and search for lower states of the perfect supercell, in the DFT code (96 atoms): 33 s on 32 vCPUs (AMD EPYC).", "RPBE relaxation and search for lower states, in the DFT code (96 atoms): 197 s on 32 vCPUs (AMD EPYC)."]}